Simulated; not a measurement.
{"formula": "Ba2Pt4ZnAs3", "space_group": "P-4m2", "property": "orbital make-up of the electronic states", "method": {"name": "r²SCAN, with Löwdin's projections of the states", "program": "our DFT code", "known_error": "In our tests on 61 crystals, our DFT code and VASP agreed within 0.05 eV on a centre and 1 point on a share nine times in ten, but another choice of orbitals often changes a share by 10 to 60% of itself, and typically moves a centre by 0.1 eV, or by 0.3 for an early metal's d and 0.7 for a metal's p."}, "notes": ["Our DFT code projects the states on free atoms' orbitals, made orthogonal by Löwdin's method, and our own script averages over energy, so counts and shares are approximate.", "A shell's centre is the mean energy of the middle 80% of its filled states, over all its element's atoms, and its marks are the means around their 10% and 90% points. Its count includes its share of the bonds, so a formally empty shell has one too.", "In our tests against measurement (in arXiv:1505.05245 and arXiv:2007.11150), r²SCAN put the d states of Zn and Cd 1.6 to 3.2 eV too high.", "Energies are from the Fermi level, and states are counted down to −12 eV, or −17 for Ba 5p, Zn 3d, As 4s and As 4p. A shell may have gaps between its marks, so its centre is a mean and needn't be a level. Weight in a distant band can pull a mark far out, and the centre too.", "Densities of states are of both spins, and are converged to about 5%, except beside narrow peaks and in dips. Those at the Fermi level are averaged over about 0.1 eV, so beside a steep edge they take in its tail.", "The rest of the states lies in shells that aren't named, such as most elements' outer s, or in no orbital, as between the atoms. Most metals' empty p shells aren't projected on, so their neighbours' counts and shares take in part of that weight.", "The empty d shell of Ba is projected on for the shares, and not for the counts.", "The d shell of Ba is wide enough to take in part of the neighbours' states, so its weight at the Fermi level can be too high.", "These states are calculated without spin–orbit coupling, which would split Ba 5p and Pt 5d."], "values": {"filled_shells": {"Ba 5p": {"electrons_per_atom": 6.0, "centre_eV": -13.26, "lower_mark_eV": -13.7, "upper_mark_eV": -11.5}, "Pt 5d": {"electrons_per_atom": 9.1, "centre_eV": -3.39, "lower_mark_eV": -5.3, "upper_mark_eV": -1.5}, "Zn 3d": {"electrons_per_atom": 10.0, "centre_eV": -7.56, "lower_mark_eV": -7.7, "upper_mark_eV": -7.0}, "As 4s": {"electrons_per_atom": 1.7, "centre_eV": -11.6, "lower_mark_eV": -13.4, "upper_mark_eV": -5.3}, "As 4p": {"electrons_per_atom": 3.8, "centre_eV": -4.08, "lower_mark_eV": -6.4, "upper_mark_eV": -0.7}}, "states_at_the_fermi_level_per_eV_per_atom": 0.47, "mean_states_per_eV_per_atom_in_ranges_from_the_fermi_level": {"−1.5 to 0 eV": 0.51, "−0.3 to 0 eV": 0.45, "0 to 0.3 eV": 0.48, "0 to 1.5 eV": 0.39}, "shares_at_the_fermi_level_percent": {"Pt 5d": 35, "As 4p": 31, "Ba 5d": 18, "As 4s": 3, "the rest": 12}, "states_at_the_fermi_level_per_eV_per_atom_of_its_element": {"Ba 5d": 0.42, "Pt 5d": 0.42, "Zn 3d": 0.007, "As 4s": 0.05, "As 4p": 0.49}}, "structure": {"cell": {"a": 4.533, "c": 10.156}, "sites": [["Ba", "2g", 0, 0.5, 0.2532], ["Pt", "1a", 0, 0, 0], ["Pt", "1b", 0.5, 0.5, 0], ["Pt", "2g", 0, 0.5, 0.6157], ["Zn", "1c", 0.5, 0.5, 0.5], ["As", "1d", 0, 0, 0.5], ["As", "2g", 0, 0.5, 0.8767]], "relaxed_in": "r²SCAN", "starting_structure": "a calculated one from the Alexandria database"}, "ground_state": {"method": "r²SCAN", "program": "our DFT code", "energy_above_hull_meV_per_atom": 105, "magnetic_order": "none"}, "notes_on_the_results": {"notes": ["Within 1.5 eV of the Fermi level the density of states, per eV and atom and averaged over about 0.1 eV, is highest (0.88) at −0.85 eV. It stays above half of that from −1.08 to −0.53 eV. Within 1.5 eV of the Fermi level it is lowest (0.26) at the upper end of that range."]}, "run_times": {"this_property": ["Our DFT code, r²SCAN single point with density of states, 2 runs (10 atoms, 256 k-points, 1,575-point k-mesh for the density of states): 23 to 31 s each on 16 vCPUs (AMD EPYC).", "Of these, the runs added for the analysis of the shells (methods run: r²SCAN) used 6.1 vCPU-minutes.", "Of these, the runs added for the analysis of the Fermi level (methods run: r²SCAN) used 8.3 vCPU-minutes.", "A calculation may also rest on runs that weren't added for it."]}}